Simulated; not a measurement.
{"film": "amorphous Ga–Zn oxide (Ga:Zn = 1:2)", "defect": "one added H", "method": "Plane-wave PAW DFT in VASP 6.6.1, with the potentials In_d, Ga_d_GW, Zn, O and H, at 450 eV, in a periodic amorphous cell of about 72 metal atoms, made self-consistent at the one k-point (¼, ¼, ¼). Each run begins with a rough one in PBEsol, which in a charged cell gives a BRMIX warning, as it starts from neutral atoms. Every run is a single point at a structure that r²SCAN relaxed in our DFT code, in a cell that a learned potential had quenched. A defect's structure is a minimum from a search about one site. It needn't be the lowest there, nor its charge the stable one. The cell has one defect for about 100 O, and a uniform background cancels any charge. Its O are matched to the perfect film's by the least movement, which also names any vacant site, and a distance from the defect is from the nearest of that site and its H. r²SCAN and LAK are meta-GGAs, and HSE06 is a screened hybrid. A quadrupole coupling, as NMR sees it, is C_Q = eQV_zz/h, where V_zz is the largest principal value in size of the electric field gradient at the nucleus, with the atoms at rest and no spin. η is that tensor's asymmetry, from 0 to 1, and near 1 the sign of C_Q means little. Q is 2.85783 for ²H, −25.58 for ¹⁷O, 772 for ¹¹⁵In, 107 for ⁷¹Ga and 122 for ⁶⁷Zn, in mb (Pyykkö, Mol. Phys. 116, 1328, 2018), the last good to 8%. The cores are frozen, so their polarisation is left out. The atoms described are any H, any hydroxyl's O, the nearest metal to any H on metal and, where electrons are trapped, the nearby metal or pair of metals whose spheres gain most s electrons in r²SCAN. Beside an H, those must also match the metals that hold the electrons in our DFT code. If that leaves no O or no metal, the most changed one is added, which is that within 4 Å whose 1s level the defect moves most, up or down. In, Ga and Zn count as bonded to O within 2.65, 2.35 and 2.5 Å, and to H within 2.45, 2.2 and 2.25, and H to O within 1.3.", "film's_making": "The film is modelled by 7 cubic, periodic and stoichiometric cells of 156 atoms, with no surface and no hydrogen of their own. A learned potential cooled each from a melt, at 30 K/ps from 1,900 to 700 K, at no pressure. Most compositions were cooled more slowly, but those like this one then tend to crystallise. 1 more of this film's cells was dropped for beginning to crystallise. r²SCAN relaxed the cells to zero pressure, though a cube keeps a shear stress of about 1 GPa, and aged them: it put a vacancy (neutral, and +2) or a proton at each O, or a hydride beside each metal atom, relaxed, undid that and relaxed again, and kept any form that was over 0.04 eV lower with no O–O or metal–metal bond. A wider search can still find lower ones. A sputtered or ALD film isn't made so, and its structure may differ.", "known_errors": "Against PySCF's r²SCAN with all electrons in 11 small molecules, the gradients at In, Ga and Zn were on average 10 to 12% too small with the usual potentials, and 2 to 4% with semicore ones, which free the next s and p shells. With either they were about 4% too small at O, and 3% too large at H. In four cells of amorphous InGaZnO₄, semicore potentials raised In's by 10%, Ga's by 9% and Zn's by 4%. No value here is corrected for that. In five defects' cells with the usual potentials, a cutoff of 600 eV or four k-points moved an element's in r²SCAN by under 1% on average. No larger cell was tried, and no second code has repeated a film.", "lab_check": "Against seven measured couplings of Zn, Ga and O in crystalline oxides and hydroxides, r²SCAN's median miss was 20%, which misses our bar of 15%, LAK's 20% and HSE06's 18%. r²SCAN's were 20 to 26% too small at three Ga, 43% at the one Zn, and up to 17% too large at three O. With semicore potentials, which we tried afterwards, its median miss was 18%. We found none at In or H, or in a film.", "series": "Quadrupole couplings: added H atoms in amorphous Ga–Zn oxide (Ga:Zn = 1:2)", "cell": {"name": "cell 2, site 134", "atoms_with_no_defect": "Ga24 Zn48 O84", "side_Å": 12.45, "film's_density_g/cm³": 5.14}, "charge": "+1", "hydrogen_is": "a hydroxyl", "atoms_within_4_Å_of_the_defect_or_described_below,_by_their_numbers_in_this_cell,_xyz_in_Å": "H 156: 0.00 0.00 0.00; O 138: -0.51 -0.50 0.65; O 91: 1.39 0.26 -1.43; Zn 60: 0.59 -1.38 1.97; Zn 64: -2.43 -0.17 1.14; Zn 24: -1.93 1.95 -0.63; O 145: -0.43 2.78 0.15; Ga 1: 0.16 0.42 -2.81; Ga 9: 2.42 -1.29 -1.41; O 78: -0.77 -1.18 -2.79; O 82: -0.96 1.86 -2.40; O 134: -3.11 0.40 -0.63; O 120: 0.98 1.57 2.69; Zn 63: -2.57 -1.14 -1.67; Zn 54: 2.63 1.73 -1.07; Zn 58: -0.27 -2.83 -1.80; O 76: 1.52 -2.84 -1.15; Zn 44: 2.73 0.78 1.95; O 114: -2.13 1.24 2.43; Ga 16: -0.06 2.93 1.89; O 122: 0.02 -3.16 1.56; O 94: 2.54 -1.10 2.23; Zn 42: -1.76 -3.05 0.99; O 135: -2.06 -2.88 -0.95; Zn 45: -0.71 0.67 3.61; Zn 57: 0.10 3.41 -1.61; O 141: 3.73 -0.85 -0.26; O 117: -0.65 -1.27 3.67; O 85: 3.27 2.16 0.68", "about_this_form": ["The film doesn't go back once this defect is undone, so its changes include a lasting rearrangement."], "nuclei": [{"nucleus": "²H of atom 156", "is": "a hydroxyl's H", "neighbours_(and_how_many_O_each_metal_has)": "nearest O at 0.970 and 2.01 Å; its O has Zn at 1.93 Å (4 O), Zn at 2.01 Å (4 O)", "C_Q_MHz": {"r²SCAN": 0.281, "LAK": 0.281, "HSE06": 0.282}, "η": {"r²SCAN": 0.08, "LAK": 0.08, "HSE06": 0.08}}, {"nucleus": "¹⁷O of atom 138", "is": "a hydroxyl's O", "neighbours_(and_how_many_O_each_metal_has)": "Zn at 1.93 Å (4 O), Zn at 2.01 Å (4 O); H at 0.970 Å", "from_the_defect_Å": 0.97, "in_the_perfect_film": "Ga at 1.88 Å (4 O), Zn at 1.95 Å (4 O), Zn at 1.99 Å (4 O)", "moved_from_there_Å": 0.39, "in_the_perfect_film_in_r²SCAN": {"C_Q_MHz": 5.01, "η": 0.78}, "C_Q_MHz": {"r²SCAN": -6.62, "LAK": -6.79, "HSE06": -6.74}, "η": {"r²SCAN": 1.0, "LAK": 0.9, "HSE06": 0.99}}, {"nucleus": "⁷¹Ga of atom 1", "is": "the most changed metal within 4 Å", "neighbours": "O at 1.85, 1.86, 1.86 and 1.90 Å; nearest metal Ga at 2.93 Å", "from_the_defect_Å": 2.84, "in_the_perfect_film": "O at 1.82, 1.84, 1.87 and 1.88 Å; nearest metal Zn at 2.85 Å", "moved_from_there_Å": 1.41, "in_the_perfect_film_in_r²SCAN": {"C_Q_MHz": 7.6, "η": 0.62}, "C_Q_MHz": {"r²SCAN": -9.6, "LAK": -9.7, "HSE06": -10.0}, "η": {"r²SCAN": 0.83, "LAK": 0.82, "HSE06": 0.81}}], "other_atoms_within_4_Å": {"columns": "the atom (and its neighbours), its distance from the defect in Å, C_Q in MHz in the perfect film in r²SCAN, the same here in r²SCAN, LAK and HSE06, and η here in r²SCAN", "rows": ["O 91 (Ga2Zn) 2.01 5.37 3.94 3.70 4.08 0.27", "Zn 60 (4 O) 2.48 20.3 16.0 16.2 16.3 0.16", "Zn 64 (4 O) 2.69 13.1 14.7 15.2 15.0 0.41", "Zn 24 (4 O) 2.81 -25.7 -26.3 -26.5 -27.5 0.53", "O 145 (GaZn2) 2.82 5.13 5.10 4.73 5.30 0.84", "Ga 9 (4 O) 3.09 13.9 -16.4 -16.4 -17.4 0.80", "O 78 (GaZn3) 3.12 -3.37 -3.33 -3.14 -3.49 0.34", "O 82 (GaZn3) 3.19 -3.20 -2.22 -2.15 -2.35 0.99", "O 134 (Zn4) 3.19 3.98 2.71 2.50 2.82 0.42", "O 120 (GaZn3) 3.26 -2.30 -2.23 -2.11 -2.33 0.32", "Zn 63 (4 O) 3.27 25.6 23.1 23.7 23.6 0.38", "Zn 54 (4 O) 3.32 22.2 19.7 20.2 20.2 0.83", "Zn 58 (4 O) 3.36 22.1 -21.2 -21.4 -22.1 0.73", "O 76 (GaZn2) 3.42 5.16 5.15 4.78 5.34 0.02", "Zn 44 (4 O) 3.44 29.9 33.3 34.1 33.6 0.85", "O 114 (GaZn2) 3.46 2.80 3.08 2.89 3.22 0.76", "Ga 16 (4 O) 3.49 27.0 -27.0 -27.2 -28.3 0.94", "O 122 (GaZn2) 3.52 4.66 4.65 4.34 4.82 0.62", "O 94 (GaZn3) 3.56 1.48 2.08 1.88 2.21 0.29", "Zn 42 (4 O) 3.66 -16.9 -17.5 -17.7 -18.2 0.33", "O 135 (Zn4) 3.66 -1.97 1.92 1.82 1.99 0.51", "Zn 45 (4 O) 3.74 21.7 22.4 22.8 22.9 0.24", "Zn 57 (4 O) 3.77 -16.6 18.5 18.9 18.7 0.59", "O 141 (Ga2) 3.84 -4.66 -4.70 -4.37 -4.95 0.91", "O 117 (Zn4) 3.93 2.94 3.17 3.04 3.27 0.64", "O 85 (GaZn2, was GaZn3) 3.98 -3.54 -3.44 -3.29 -3.59 0.82"]}, "run_times": ["r²SCAN ground state, with core levels and field gradients, in VASP, 2 runs (156 to 157 atoms): 499 to 510 s each on 16 vCPUs (AMD EPYC, Intel Xeon).", "LAK ground state, with core levels and field gradients, in VASP (157 atoms): 815 s on 16 vCPUs (Intel Xeon).", "HSE06 ground state, with core levels and field gradients, in VASP (157 atoms): 2,522 s on 16 vCPUs (Intel Xeon)."]}